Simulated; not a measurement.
{"material": "amorphous Si₀.₈Zr₀.₂O₂ on monolayer MoS₂", "family": "amorphous insulators on monolayer channels", "design": {"channel": "MoS2", "host": "Si", "guest": "Zr", "share": 0.2, "nitrogen": 0}, "what": "one periodic stack of amorphous Si₀.₈Zr₀.₂O₂ and monolayer MoS₂, with two interfaces", "formula": "Mo12Zr8H8O84S24Si32", "method": "A stack is periodic, with one perfect trigonal prismatic sheet of 12 formula units between the two faces of a film of the insulator. The film was melted and quenched alone by the learned potential PET-MAD, with every mass set to 25 u, and four hydrogens on each face, which extra anions balance (two H₂O in an oxide). Restraints kept it within 21 Å, the anions apart, and each hydrogen on an anion near its face. That potential, with D3's dispersion, laid the sheet on the film and set the stack's height. Then r²SCAN+rVV10 relaxed its atoms for up to about eight steps at Γ, and r²SCAN at one other k-point lined up the sheet and the film's middle by the potentials at their atoms. The insulator's edges are medians over 6 cells of the glass alone, which PET-MAD quenched and r²SCAN relaxed. They are from PBE0 with 1/ε∞ of exact exchange, in one snapshot of PET-MAD's zero-point and 300 K vibrations. The sheet is cut from the 2H crystal, as r²SCAN+rVV10 relaxes that. Its edges are the free sheet's in HSE06, each moved as spin–orbit coupling moves r²SCAN's. The code is our DFT code, but for the crystal, the spin–orbit shifts and the glass's ε∞, which are VASP's.", "check_against_measurements": {"summary": "This method failed its check, against 20 barriers for holes by photoemission on MoS₂ and WS₂ of one or more layers. A change of insulator was 1.31 eV off (root mean square), where 0.5 was allowed and predicting no change gives 1.28. The values were 1.0 eV off, and the worst, one each of TiO₂ and ZnO, 2.5 eV. Three changes of channel on silica were 0.95 eV off, against 0.57. Six conduction edges by internal photoemission were from 0.4 eV too low to 1.4 eV too high. These figures are from before hydrogen was tethered to the anions in the melt. The channel's gap, which the barrier for electrons subtracts, is unchecked, as are the density, the permittivity and the bonds.", "properties": {}}, "caveats": ["The barriers rest on the dipoles of the film's faces, which the potential and the assumed amount of hydrogen set, and the standard errors leave that out. The potential feels no long-range field, and nothing keeps a film unpolarised. So a stack's barriers are for the film's middle, between faces whose own can differ by 2 eV. An insulator that is grown on a sheet may meet it quite differently, and its screening of the sheet's gap isn't included.", "A stack has a gap if r²SCAN gives it over 0.3 eV at its one k-point. The others are averaged in, and the mean is unsound if they are the majority.", "By our own rule, a cell is partly crystallised if its cations' strongest Bragg peak is over half a perfect crystal's. Glassy ones have 0.15 to 0.4 of it, and some lie between.", "The hybrid's gaps of these glasses can miss those of real films by about 2 eV either way. Silica's is 9.9 eV against a measured 8.9 (Afanas'ev and Stesmans, 2000).", "The quick quench leaves defects in some films, such as molecules of water, or silicon with under four anions."], "against_photoemission": "This very pair wasn't compared. In the check's SiO₂ on monolayer MoS₂, the insulator's conduction edge over the channel's valence edge is 1.41 eV above one group's measured value. In the check's SiO₂ on multilayer MoS₂, the insulator's conduction edge over the channel's valence edge is 0.97 eV above one group's measured value. This design may miss by another amount.", "this_stack": {"electron_barrier_ev": 2.978, "hole_barrier_ev": 3.914, "r2scan_gap_at_one_k_point_ev": 2.139}, "mean_of_all_stacks": {"electron_barrier_ev": 2.997, "hole_barrier_ev": 3.896, "percent_with_a_gap": 100.0}, "partly_crystallised": false, "strongest_bragg_peak_of_the_cations": 0.221, "closest_pair_across_without_hydrogen": {"atoms": "S–O", "angstrom": 3.22}, "hydrogens_on_no_anion": 0, "oxygens_with_two_or_more_hydrogens": 1, "silicons_with_under_four_anions": 0, "quench_ps": 13.8, "structure_from_learned_potential": {"lattice_angstrom": [[11.0, 0.0, 0.0], [-5.5, 9.526, 0.0], [0.0, 0.0, 27.223]], "sites_fractional": [["Mo", 0.1751, 0.6653, 0.053], ["S", 0.8408, 0.3314, 0.996], ["S", 0.8436, 0.334, 0.1103], ["Mo", 0.342, 0.9989, 0.0538], ["S", 0.009, 0.6656, 0.9956], ["S", 0.0086, 0.6663, 0.1098], ["Mo", 0.1749, 0.1657, 0.0521], ["S", 0.8422, 0.8324, 0.9953], ["S", 0.8426, 0.8328, 0.1097], ["Mo", 0.3417, 0.4992, 0.0525], ["S", 0.0083, 0.1654, 0.9951], ["S", 0.009, 0.1648, 0.109], ["Mo", 0.5089, 0.832, 0.0534], ["S", 0.1754, 0.4997, 0.9956], ["S", 0.1752, 0.4989, 0.1099], ["Mo", 0.5088, 0.3329, 0.0535], ["S", 0.1764, 0.999, 0.9957], ["S", 0.1739, 0.9995, 0.1098], ["Mo", 0.676, 0.6663, 0.0526], ["S", 0.343, 0.3329, 0.9955], ["S", 0.3395, 0.3321, 0.1095], ["Mo", 0.8423, 0.9983, 0.0524], ["S", 0.5089, 0.6667, 0.9959], ["S", 0.5088, 0.6649, 0.1099], ["Mo", 0.6756, 0.1653, 0.054], ["S", 0.3428, 0.8329, 0.9965], ["S", 0.3416, 0.8314, 0.1105], ["Mo", 0.8425, 0.4997, 0.0527], ["S", 0.5096, 0.1654, 0.9978], ["S", 0.5086, 0.1665, 0.1112], ["Mo", 0.0082, 0.8321, 0.0526], ["S", 0.6752, 0.4987, 0.9958], ["S", 0.6777, 0.5014, 0.1096], ["Mo", 0.0091, 0.3321, 0.0526], ["S", 0.6747, 0.999, 0.9963], ["S", 0.6767, 0.9984, 0.1105], ["Si", 0.3531, 0.1318, 0.4107], ["O", 0.8385, 0.8208, 0.7063], ["O", 0.2345, 0.0976, 0.4502], ["Si", 0.1351, 0.5202, 0.6706], ["O", 0.2359, 0.1744, 0.835], ["Si", 0.3378, 0.4331, 0.6171], ["O", 0.8257, 0.5366, 0.2949], ["O", 0.8363, 0.3576, 0.5572], ["O", 0.4668, 0.8279, 0.656], ["O", 0.9993, 0.9768, 0.4989], ["Zr", 0.6046, 0.8848, 0.6017], ["O", 0.6974, 0.9318, 0.36], ["O", 0.7839, 0.9766, 0.6546], ["Si", 0.9996, 0.3217, 0.3653], ["Si", 0.5815, 0.412, 0.4356], ["Zr", 0.6011, 0.5952, 0.5281], ["O", 0.0808, 0.9047, 0.825], ["O", 0.4911, 0.4804, 0.6381], ["O", 0.2102, 0.0482, 0.7469], ["O", 0.6743, 0.1093, 0.4701], ["O", 0.3437, 0.9819, 0.3908], ["O", 0.8521, 0.3295, 0.3707], ["O", 0.5863, 0.2849, 0.8065], ["O", 0.9002, 0.8927, 0.4102], ["O", 0.2312, 0.0961, 0.551], ["O", 0.7381, 0.6981, 0.3362], ["O", 0.0033, 0.1793, 0.8638], ["O", 0.3013, 0.2581, 0.2679], ["Si", 0.9291, 0.2072, 0.2645], ["O", 0.5072, 0.2415, 0.4313], ["O", 0.9813, 0.828, 0.3128], ["O", 0.0174, 0.2516, 0.2138], ["Si", 0.8438, 0.9726, 0.7154], ["O", 0.2503, 0.4053, 0.8707], ["Si", 0.5703, 0.7992, 0.767], ["O", 0.611, 0.143, 0.3497], ["Zr", 0.7762, 0.0404, 0.8237], ["O", 0.3605, 0.9493, 0.7094], ["Zr", 0.5845, 0.3956, 0.675], ["O", 0.2601, 0.5035, 0.6444], ["O", 0.1318, 0.4564, 0.3894], ["Si", 0.3123, 0.0628, 0.7017], ["O", 0.3451, 0.1928, 0.3575], ["O", 0.5475, 0.0287, 0.2413], ["O", 0.5785, 0.4632, 0.3793], ["O", 0.4943, 0.6574, 0.3621], ["O", 0.5299, 0.9724, 0.5566], ["O", 0.4877, 0.1809, 0.897], ["Si", 0.9064, 0.5885, 0.4389], ["Si", 0.1848, 0.1043, 0.6079], ["O", 0.8714, 0.2156, 0.7796], ["Si", 0.3633, 0.8062, 0.7005], ["O", 0.5062, 0.8796, 0.4137], ["O", 0.6373, 0.097, 0.8469], ["O", 0.5431, 0.2653, 0.2815], ["Zr", 0.4362, 0.0236, 0.31], ["O", 0.909, 0.981, 0.7782], ["O", 0.9744, 0.1358, 0.7075], ["O", 0.9594, 0.7331, 0.4682], ["O", 0.2513, 0.5232, 0.4748], ["Si", 0.2143, 0.4102, 0.5189], ["O", 0.0026, 0.5213, 0.4549], ["Si", 0.8972, 0.8417, 0.4657], ["O", 0.442, 0.2222, 0.7035], ["O", 0.5715, 0.2203, 0.5313], ["Si", 0.9204, 0.8749, 0.8188], ["Si", 0.969, 0.3739, 0.5876], ["O", 0.0931, 0.1067, 0.3299], ["O", 0.6506, 0.3155, 0.6245], ["O", 0.4385, 0.8445, 0.3205], ["O", 0.7266, 0.5422, 0.7182], ["O", 0.7406, 0.7526, 0.4879], ["O", 0.4002, 0.9733, 0.4805], ["O", 0.9494, 0.2363, 0.6155], ["Zr", 0.7436, 0.3344, 0.308], ["Si", 0.1567, 0.5548, 0.4375], ["O", 0.0924, 0.4165, 0.548], ["O", 0.0556, 0.406, 0.713], ["O", 0.0282, 0.3199, 0.3074], ["O", 0.8272, 0.7169, 0.7963], ["O", 0.3664, 0.0342, 0.8193], ["O", 0.9336, 0.1671, 0.3914], ["O", 0.687, 0.4908, 0.555], ["Zr", 0.9008, 0.9494, 0.3401], ["O", 0.8017, 0.2466, 0.2573], ["O", 0.5196, 0.394, 0.2053], ["O", 0.1629, 0.2552, 0.4983], ["O", 0.5138, 0.4991, 0.2916], ["O", 0.2043, 0.678, 0.6908], ["Si", 0.2382, 0.1356, 0.3097], ["Si", 0.47, 0.3561, 0.2613], ["O", 0.8658, 0.9238, 0.8659], ["Zr", 0.7275, 0.1105, 0.4021], ["Si", 0.5748, 0.5765, 0.3432], ["O", 0.8589, 0.0472, 0.2811], ["O", 0.4169, 0.7668, 0.7505], ["O", 0.2613, 0.0103, 0.2886], ["Si", 0.5226, 0.1462, 0.8418], ["O", 0.2457, 0.266, 0.6226], ["O", 0.0173, 0.0313, 0.609], ["O", 0.7443, 0.4716, 0.4501], ["Si", 0.7504, 0.6856, 0.7425], ["Si", 0.0072, 0.2652, 0.7452], ["O", 0.9194, 0.6251, 0.3806], ["O", 0.79, 0.0097, 0.5648], ["O", 0.2409, 0.7231, 0.4269], ["Si", 0.6856, 0.3457, 0.5668], ["Si", 0.8763, 0.6725, 0.3302], ["O", 0.3503, 0.461, 0.5558], ["Si", 0.159, 0.2678, 0.8366], ["Si", 0.2255, 0.0395, 0.8059], ["Si", 0.1574, 0.1053, 0.5005], ["O", 0.2376, 0.0336, 0.6477], ["Si", 0.3652, 0.8812, 0.4318], ["Si", 0.5305, 0.8186, 0.3612], ["O", 0.5953, 0.6714, 0.7494], ["O", 0.4998, 0.4613, 0.471], ["O", 0.142, 0.306, 0.7809], ["Si", 0.55, 0.0714, 0.5116], ["Si", 0.8944, 0.0702, 0.6101], ["O", 0.6938, 0.9491, 0.7412], ["O", 0.566, 0.7082, 0.5743], ["O", 0.6083, 0.8405, 0.8232], ["O", 0.0208, 0.497, 0.6282], ["H", 0.5564, 0.9468, 0.2356], ["H", 0.6445, 0.111, 0.2386], ["H", 0.0989, 0.2408, 0.2125], ["H", 0.5157, 0.4709, 0.1898], ["H", 0.3903, 0.1513, 0.902], ["H", 0.3423, 0.4724, 0.859], ["H", 0.977, 0.0806, 0.875], ["H", 0.6862, 0.3327, 0.802]]}, "structure_after_r2scan": {"lattice_angstrom": [[11.0, 0.0, 0.0], [-5.5, 9.526, 0.0], [0.0, 0.0, 27.223]], "sites_fractional": [["Mo", 0.1762, 0.6348, 0.0371], ["S", 0.8429, 0.3013, 0.9794], ["S", 0.8426, 0.3015, 0.0943], ["Mo", 0.3433, 0.9685, 0.0371], ["S", 0.0098, 0.6352, 0.9796], ["S", 0.0093, 0.6346, 0.0943], ["Mo", 0.1766, 0.1347, 0.0374], ["S", 0.843, 0.8011, 0.9796], ["S", 0.8425, 0.8009, 0.0945], ["Mo", 0.3426, 0.4684, 0.0368], ["S", 0.0097, 0.1342, 0.9804], ["S", 0.0092, 0.1346, 0.0946], ["Mo", 0.5096, 0.8016, 0.0368], ["S", 0.1757, 0.4684, 0.9797], ["S", 0.1764, 0.4683, 0.0945], ["Mo", 0.5101, 0.3015, 0.0369], ["S", 0.1762, 0.9684, 0.9797], ["S", 0.1764, 0.968, 0.0945], ["Mo", 0.6764, 0.6346, 0.0369], ["S", 0.343, 0.3014, 0.9795], ["S", 0.3437, 0.3024, 0.0943], ["Mo", 0.8424, 0.9673, 0.0371], ["S", 0.5095, 0.6347, 0.9794], ["S", 0.5096, 0.6348, 0.0941], ["Mo", 0.6761, 0.1348, 0.0369], ["S", 0.3428, 0.8016, 0.9796], ["S", 0.3434, 0.8018, 0.0943], ["Mo", 0.8429, 0.468, 0.0368], ["S", 0.5096, 0.1345, 0.9795], ["S", 0.51, 0.1352, 0.0945], ["Mo", 0.0095, 0.8015, 0.0371], ["S", 0.6764, 0.4681, 0.9794], ["S", 0.6768, 0.4682, 0.0942], ["Mo", 0.0095, 0.3018, 0.0372], ["S", 0.6765, 0.9682, 0.9794], ["S", 0.6758, 0.968, 0.0943], ["Si", 0.3547, 0.1368, 0.4173], ["O", 0.8333, 0.8312, 0.714], ["O", 0.2343, 0.0922, 0.4571], ["Si", 0.1324, 0.528, 0.6744], ["O", 0.2497, 0.2086, 0.8339], ["Si", 0.3378, 0.4356, 0.6248], ["O", 0.8341, 0.5419, 0.3012], ["O", 0.8315, 0.3635, 0.5631], ["O", 0.4637, 0.8317, 0.6625], ["O", 0.9967, 0.9873, 0.5037], ["Zr", 0.6005, 0.8891, 0.608], ["O", 0.6998, 0.9377, 0.3649], ["O", 0.7781, 0.9828, 0.6609], ["Si", 0.9977, 0.3257, 0.3714], ["Si", 0.5826, 0.4192, 0.4411], ["Zr", 0.5999, 0.6022, 0.5337], ["O", 0.0856, 0.9372, 0.8362], ["O", 0.4913, 0.4828, 0.6464], ["O", 0.1991, 0.0456, 0.7529], ["O", 0.6723, 0.1149, 0.4769], ["O", 0.3494, 0.9899, 0.3963], ["O", 0.8509, 0.3339, 0.3777], ["O", 0.6165, 0.2557, 0.781], ["O", 0.8988, 0.8975, 0.4154], ["O", 0.2254, 0.0951, 0.5574], ["O", 0.7435, 0.7029, 0.3414], ["O", 0.0188, 0.2115, 0.866], ["O", 0.3054, 0.2666, 0.2758], ["Si", 0.927, 0.2081, 0.2699], ["O", 0.5084, 0.2484, 0.4381], ["O", 0.9871, 0.8344, 0.319], ["O", 0.0226, 0.2563, 0.221], ["Si", 0.8386, 0.9827, 0.7224], ["O", 0.2657, 0.4415, 0.867], ["Si", 0.5661, 0.8121, 0.7747], ["O", 0.6119, 0.146, 0.3558], ["Zr", 0.7728, 0.055, 0.8316], ["O", 0.3589, 0.9577, 0.7145], ["Zr", 0.5833, 0.3981, 0.6857], ["O", 0.2574, 0.5024, 0.6531], ["O", 0.13, 0.4602, 0.396], ["Si", 0.3004, 0.0637, 0.7069], ["O", 0.3417, 0.2035, 0.3665], ["O", 0.5452, 0.0346, 0.2442], ["O", 0.5814, 0.4686, 0.3845], ["O", 0.4992, 0.6624, 0.366], ["O", 0.5244, 0.9766, 0.5634], ["O", 0.5428, 0.2921, 0.8733], ["Si", 0.9081, 0.5969, 0.4455], ["Si", 0.178, 0.1057, 0.6137], ["O", 0.8613, 0.2278, 0.7837], ["Si", 0.3597, 0.8131, 0.7065], ["O", 0.5088, 0.8835, 0.419], ["O", 0.6405, 0.1201, 0.8556], ["O", 0.5464, 0.2712, 0.2881], ["Zr", 0.4412, 0.029, 0.3143], ["O", 0.9069, 0.9983, 0.7847], ["O", 0.9672, 0.1458, 0.7127], ["O", 0.9594, 0.7418, 0.4746], ["O", 0.2522, 0.5307, 0.4819], ["Si", 0.2151, 0.4132, 0.5246], ["O", 0.0053, 0.531, 0.4619], ["Si", 0.8961, 0.8495, 0.4714], ["O", 0.4215, 0.2267, 0.7073], ["O", 0.5665, 0.2244, 0.5387], ["Si", 0.9225, 0.8981, 0.8268], ["Si", 0.9662, 0.3787, 0.5916], ["O", 0.0925, 0.113, 0.3356], ["O", 0.6489, 0.3246, 0.6321], ["O", 0.4399, 0.8489, 0.3262], ["O", 0.7221, 0.5543, 0.7276], ["O", 0.7391, 0.7609, 0.4934], ["O", 0.4006, 0.976, 0.4861], ["O", 0.9405, 0.2441, 0.623], ["Zr", 0.7461, 0.3391, 0.3143], ["Si", 0.1576, 0.5609, 0.4438], ["O", 0.08, 0.4012, 0.5502], ["O", 0.0351, 0.4138, 0.7147], ["O", 0.0221, 0.3227, 0.3131], ["O", 0.8346, 0.739, 0.8043], ["O", 0.3757, 0.0643, 0.8239], ["O", 0.9334, 0.172, 0.3979], ["O", 0.6831, 0.4959, 0.5605], ["Zr", 0.9024, 0.9527, 0.3452], ["O", 0.7966, 0.2446, 0.2639], ["O", 0.5138, 0.3878, 0.2086], ["O", 0.1768, 0.2641, 0.5013], ["O", 0.5253, 0.506, 0.2951], ["O", 0.2018, 0.6849, 0.6955], ["Si", 0.2409, 0.1452, 0.3174], ["Si", 0.472, 0.3591, 0.2655], ["O", 0.8605, 0.9456, 0.8721], ["Zr", 0.7267, 0.1128, 0.4091], ["Si", 0.58, 0.5811, 0.3473], ["O", 0.8589, 0.0477, 0.2858], ["O", 0.4117, 0.774, 0.7569], ["O", 0.2661, 0.0198, 0.2973], ["Si", 0.5443, 0.1804, 0.8338], ["O", 0.2466, 0.2681, 0.6284], ["O", 0.0116, 0.0414, 0.614], ["O", 0.7455, 0.4799, 0.456], ["Si", 0.7495, 0.699, 0.7519], ["Si", 0.996, 0.2775, 0.7485], ["O", 0.9243, 0.6325, 0.3871], ["O", 0.7846, 0.0181, 0.5711], ["O", 0.2437, 0.7284, 0.4311], ["Si", 0.681, 0.3514, 0.5739], ["Si", 0.8825, 0.678, 0.3361], ["O", 0.3472, 0.4663, 0.5635], ["Si", 0.17, 0.2991, 0.8361], ["Si", 0.2297, 0.0612, 0.8117], ["Si", 0.1582, 0.1089, 0.506], ["O", 0.2218, 0.0272, 0.6536], ["Si", 0.3679, 0.8869, 0.4368], ["Si", 0.5337, 0.8233, 0.366], ["O", 0.5946, 0.6845, 0.7606], ["O", 0.5004, 0.4699, 0.4761], ["O", 0.1378, 0.3275, 0.7812], ["Si", 0.5476, 0.0767, 0.5183], ["Si", 0.8882, 0.0787, 0.6167], ["O", 0.6882, 0.9591, 0.7475], ["O", 0.5624, 0.7126, 0.5802], ["O", 0.6012, 0.8595, 0.8306], ["O", 0.0316, 0.5123, 0.6281], ["H", 0.5453, 0.9512, 0.2331], ["H", 0.6447, 0.1138, 0.2431], ["H", 0.0014, 0.1895, 0.1949], ["H", 0.4482, 0.3824, 0.1838], ["H", 0.4564, 0.2938, 0.8748], ["H", 0.3505, 0.5155, 0.8529], ["H", 0.0036, 0.1256, 0.8827], ["H", 0.7097, 0.2653, 0.7779]]}, "definitions": "The barrier for holes is the channel's valence edge less the insulator's, and that for electrons is the insulator's conduction edge less the channel's. By our own rule, the glass's valence edge passes over one filled level for every 20 anions, which in oxides usually puts it 0.2 to 0.7 eV under the highest, and with nitrogen can put it further. Its conduction edge passes over up to as many empty levels that are spread over fewer than ten atoms.", "run_times": ["r²SCAN and HSE06 on the channel in our DFT code, 2 runs (3 to 12 atoms): 8 to 30 s each on 16 vCPUs (AMD EPYC, Intel Xeon).", "melt, quench and vibrations of the glass with PET-MAD, 6 runs (105 atoms): 2,096 to 2,919 s each on 4 vCPUs (AMD EPYC).", "r²SCAN relaxation of the glass in our DFT code, 6 runs (105 atoms): 147 to 298 s each on 16 vCPUs (AMD EPYC, Intel Xeon).", "levels of the glass in our DFT code, once with HSE06 and twice with dielectric-dependent PBE0, 6 runs (105 atoms): 172 to 448 s each on 16 vCPUs (AMD EPYC, Intel Xeon).", "melt and quench of the film with PET-MAD, 16 runs (132 atoms): 1,744 to 2,681 s each on 4 vCPUs (AMD EPYC).", "relaxation of the sheet on the film with PET-MAD and D3, 16 runs (168 atoms): 246 to 754 s each on 4 vCPUs (AMD EPYC, Intel Xeon).", "r²SCAN+rVV10 relaxation of the stack in our DFT code, 16 runs (168 atoms): 66 to 124 s each on 16 vCPUs (AMD EPYC, Intel Xeon)."]}